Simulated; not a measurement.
{"formula": "Ca6Ni5O15", "space_group": "P2_1", "property": "band gap and magnetic moments under pressure", "method": {"name": "r²SCAN+U (U = 2.4 eV on Ni), from cells of slightly less and more volume with the shape and atoms relaxed, at 0 K", "program": "dft", "known_error": "In our tests of r²SCAN on nine mostly stiff crystals without moments, the gap's dE/d ln V was on average 1.0 eV from the measured one and its dE/dP 7 meV per GPa, though a soft crystal's error per GPa can be many times that, and those tests say nothing of a magnet's slopes."}, "notes": ["The remaining notes are on the crystal's structure and ground state.", "In our tests on oxides, the gap in r²SCAN with a U missed measured ones by 0.5 eV on average, and was about as often too wide as too narrow.", "r²SCAN+U can choose the wrong magnetic order, or give one to a crystal that really has none.", "With a U, an order of the d orbitals can distort a crystal far more than it really does."], "caution": "Some of these results are doubtful; see the notes after them.", "structure": {"cell": {"a": 6.655, "b": 9.138, "c": 9.783, "beta": 95.17}, "sites": [["Ca", "2a", 0.001, 0, 0.2449], ["Ca", "2a", 0.1857, 0.3003, 0.099], ["Ca", "2a", 0.1928, 0.8047, 0.5918], ["Ca", "2a", 0.3554, 0.969, 0.9243], ["Ca", "2a", 0.3571, 0.475, 0.4283], ["Ca", "2a", 0.4953, 0.3386, 0.7556], ["Ni", "2a", 0.0004, 0.6485, 0.2513], ["Ni", "2a", 0.1976, 0.6427, 0.0511], ["Ni", "2a", 0.2028, 0.1513, 0.5512], ["Ni", "2a", 0.3989, 0.1534, 0.3499], ["Ni", "2a", 0.4034, 0.6446, 0.8533], ["O", "2a", 0.0738, 0.6216, 0.4395], ["O", "2a", 0.0766, 0.1215, 0.9356], ["O", "2a", 0.1517, 0.249, 0.3805], ["O", "2a", 0.1531, 0.7393, 0.8777], ["O", "2a", 0.1581, 0.2952, 0.679], ["O", "2a", 0.1644, 0.7903, 0.18], ["O", "2a", 0.2101, 0.5282, 0.2076], ["O", "2a", 0.2167, 0.0318, 0.7055], ["O", "2a", 0.2606, 0.4771, 0.9466], ["O", "2a", 0.2785, 0.9949, 0.4393], ["O", "2a", 0.3405, 0.0615, 0.1566], ["O", "2a", 0.3402, 0.5704, 0.6726], ["O", "2a", 0.4676, 0.7027, 0.0377], ["O", "2a", 0.473, 0.2139, 0.55], ["O", "2a", 0.4928, 0.3166, 0.2603]], "relaxed_in": "r²SCAN+U (U = 2.4 eV on Ni)", "starting_structure": "a guess, made by putting other elements into another crystal's structure, and relaxing or resizing it with learned potentials"}, "values": {"gap_slope_with_pressure_meV_per_GPa": -2.8, "gap_slope_with_log_volume_eV": 0.32, "least_direct_gap_slope_with_log_volume_eV": 0.35, "log_moment_slope_with_log_volume": 0.79, "hydrostatic_bulk_modulus_GPa": 114}, "ground_state": {"method": "r²SCAN+U", "program": "dft", "energy_above_hull_meV_per_atom": 30, "band_gap_eV": 1.08, "magnetic_order": "antiferromagnetic", "kind_of_order_is_decided_in_this_method": false}, "notes_on_the_results": {"notes": ["With 2% less and more volume (steps of 0.02 in ln V), and the shape and atoms relaxed, in the same magnetic order, the pressure changes by +2.40 and −2.18 GPa, which is a bulk modulus of 114 GPa. Each 1% of volume changes a by 0.34%, b by 0.38% and c by 0.27%, and the angles too.", "The r²SCAN+U gap changes by −6 meV when squeezed and by +7 meV when stretched, so dE/d ln V is 0.32 eV and dE/dP is −2.8 meV per GPa.", "The least direct gap changes by −7 meV when squeezed and by +7 meV when stretched, so its dE/d ln V is 0.35 eV and its dE/dP is −3.0 meV per GPa.", "The integral of the spin density's size, which is 0.11 μB per atom, changes by −1.55% when squeezed and by +1.61% when stretched, so d ln m/d ln V is 0.79.", "A slope of under 1 eV in the volume is within the method's error, so even its sign is unsure.", "The remaining notes are on the crystal's structure and ground state.", "The crystal's relaxation began in space group R32 with 26 atoms in the primitive cell, and didn't keep that symmetry.", "Against the structure on which the magnetic orders were first compared, the lowest one's relaxation shifts atoms by up to 0.12 Å."]}, "run_times": {"this_property": ["r²SCAN+U relaxation in a fixed cell, 7 runs (52 atoms, 60 k-points, spin-polarised): from 3.0 min (2 steps) to 11 min (7 steps) on 16 vCPUs (AMD EPYC), summing to 53 min.", "r²SCAN+U single point with band energies, 3 runs (52 atoms, 60 k-points, spin-polarised): from 4.4 min (bands at 69 k-points) to 5.5 min (bands at 70 k-points) on 16 vCPUs (AMD EPYC), summing to 15 min.", "Together these used 18 vCPU-hours."]}}